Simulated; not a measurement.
{"formula": "Pt8Sn", "space_group": "I4/mmm", "property": "relaxed structure and formation energy", "method": {"name": "r²SCAN", "program": "our DFT code", "known_error": "On alloys and other crystals with few anions or none in our tests, it missed measured formation enthalpies by 0.05 eV per atom and volumes by 1.5% on average. Its competing phases and elements may have used any of our builds. Put on one zero, their energies agreed within 0.13 meV per atom in nine of ten, but about one magnetic run in fifty ended in another state."}, "notes": ["A learned potential took the relaxation's first steps, and DFT finished it. No distortion of lower symmetry was looked for, except any that an order of spins or orbitals brings, so the crystal may be unstable against one.", "The values with spin–orbit coupling rest on a further run, with no atom moved. All the others leave it out. In our tests on six compounds, our DFT code and VASP differed by 0.01 eV per atom on average in the coupling's effect on the formation energy.", "The hull is built from a list of measured and predicted phases of these elements, in the same method. Most of those were relaxed by a learned potential and then loosely by DFT, which in a few left the potential's cell as it was.", "In our tests the cohesive energies of 22 transition metals missed by 0.4 eV per atom on average, and a compound carries its elements' errors in proportion.", "The states at the Fermi level are averaged over about 0.1 eV.", "A label such as Pt1 counts that element's sites, in the structure's order.", "The formation energy is relative to fcc Pt and grey Sn.", "Our list of phases has no other structure of this formula, so none was compared.", "r²SCAN puts grey tin, the reference for Sn, about 0.1 eV per atom too far below white tin, the metal (against the real difference in Mehl et al., arXiv:2010.07168). So a metal's formation energy can be about 0.1 eV too high for each Sn atom, as our fit to measured intermetallics also finds, with a wide scatter. That changes its energy above the hull only where elemental Sn is a competing phase."], "values": {"formation_energy_eV_per_atom": -0.17, "energy_above_hull_meV_per_atom": 5, "cohesive_energy_eV_per_atom": 5.58, "band_gap_eV": 0.0, "states_at_fermi_level_per_eV_per_atom": 1.0, "unenhanced_sommerfeld_coefficient_mJ_per_K2_per_mol_of_atoms": 2.36, "density_g_per_cm3": 19.75, "volume_Å3_per_atom": 15.69, "magnetic_order": "none", "formation_energy_with_spin_orbit_eV_per_atom": -0.153, "band_gap_with_spin_orbit_eV": 0.0, "states_at_fermi_level_with_spin_orbit_per_eV_per_atom": 0.91, "dimensions_of_bonding": 3, "is_polar": false, "nearest_neighbours_Å": {"Pt–Pt": 2.81, "Pt–Sn": 2.81}, "neighbours": {"Pt1": "10 Pt at 2.81 Å and 2 Sn at 2.81 Å [cuboctahedron]", "Pt2": "11 Pt at 2.81 Å and 1 Sn at 2.81 Å [cuboctahedron]", "Sn": "12 Pt at 2.81 Å [cuboctahedron]"}, "shortest_distances_of_other_pairs_Å": {"Sn–Sn": 3.98}, "lowest_mixture_of_other_formulas": [{"formula": "Pt", "share_of_atoms": 0.556}, {"formula": "Pt3Sn", "space_group": "Pm-3m", "share_of_atoms": 0.444, "formation_energy_eV_per_atom": -0.393, "structure_is_from": "the Materials Project"}], "energy_above_that_mixture_meV_per_atom": 5}, "structure": {"cell": {"a": 8.427, "c": 3.977}, "sites": [["Pt", "8h", 0.3336, 0.3336, 0], ["Pt", "8i", 0.3335, 0, 0], ["Sn", "2a", 0, 0, 0]], "relaxed_in": "r²SCAN", "before_relaxation": {"source": "a calculated one from the Alexandria database", "space_group": "I4/mmm", "cell": {"a": 8.494, "c": 4.015}, "sites": [["Pt", "8h", 0.3333, 0.3333, 0], ["Pt", "8i", 0.3339, 0, 0], ["Sn", "2a", 0, 0, 0]]}}, "notes_on_the_results": {"notes": ["The relaxed crystal is itself among the listed phases, one from Alexandria.", "No lower state came from starting with parallel or opposed spins."]}, "run_times": {"relaxation_and_ground_state": ["The learned potential PET-MAD, first guess at the structure, which DFT may not use (9 atoms): 12 s on 4 vCPUs (AMD EPYC).", "Our DFT code, r²SCAN single point, 12 runs: from 7 s (9 atoms, 320 k-points, light settings) to 32 s (18 atoms, 160 k-points, spin-polarised, light settings) on 4 vCPUs, summing to 3.7 min.", "Our DFT code, r²SCAN relaxation, 2 runs (9 atoms): 15 s (648 k-points, 4 steps) and 23 s (320 k-points, 5 steps) on 4 vCPUs.", "Our DFT code, r²SCAN single point with band energies (9 atoms, 320 k-points, bands at 150 k-points): 39 s on 4 vCPUs (AMD EPYC 7R43).", "Our DFT code, r²SCAN single point with density of states (9 atoms, 192 k-points, 1,536-point k-mesh for the density of states): 12 s on 4 vCPUs (Intel Xeon 6975P-C).", "Our DFT code, r²SCAN+SOC single point with density of states (9 atoms, 192 k-points, 1,536-point k-mesh for the density of states): 1.7 min on 4 vCPUs (Intel Xeon Platinum 8488C).", "Together these used 28 vCPU-minutes."]}}